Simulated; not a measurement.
{"what": "the Si 2p XPS line at a defect", "defect": "interstitial H", "place": "4.1 Å into the Si from interface 1, the (001) interface of Si₀.₇₅Ge₀.₂₅ under Si", "stack": "Si₀.₇₅Ge₀.₂₅ on Si(001)", "series": ["XPS lines: interstitial H in a stack of Si₀.₇₅Ge₀.₂₅ on Si(001), by its depth at interface 1, the (001) interface of Si₀.₇₅Ge₀.₂₅ under Si"], "model": "The clean cell has 240 atoms and is 12.2 × 12.2 Å in the plane. It repeats 17 Å of Si₀.₇₅Ge₀.₂₅ and 16 Å of Si, with no vacuum. The cell is a coherent (001) superlattice of 17 Å of Si₀.₇₅Ge₀.₂₅ and 16 Å of Si, with Si's r²SCAN lattice constant in the plane (a = 5.444 Å). The Si₀.₇₅Ge₀.₂₅ is compressed by 0.9%. The alloy is quasi-random, with nearly its mean composition in each plane, and its band edges are those of a small cell that was chosen to match larger random ones'. It was built from the ideal lattices, and r²SCAN relaxed its atoms and, with the alloy ordered, its period.", "method": "XPS binding energies by ΔSCF in VASP 6.6.1, with plane waves to 420 eV and PAW potentials, in the screened hybrid HSE06, the meta-GGA r²SCAN and the GGA PBEsol, each self-consistent. A binding energy is the total energy with one core electron taken from one atom, less the ground state's, with the atoms held. The valence electrons relax about the hole. The hole is spherical and has no spin, and the other core electrons are frozen, so there are no multiplets, spin–orbit splittings, satellites or widths. The structures were relaxed beforehand in our DFT code's HSE06. The runs have the one k-point (¼, ¼, ¼). The electron leaves the cell, and the hole's periodic images are removed by this study's own solution of Komsa and Pasquarello's model, with the layers' calculated optical permittivities. That leaves a lone hole at its nearest interface, with the thick layer on each side going on for ever, and with any layer of under 8.5 Å between them as it is. No layer has free carriers. The defect has the lowest form that a search found near its site, from starts that were built by rule or proposed by learned potentials. It's named as it was built, and its bonds show what it became. Only a few of the added and near atoms have a hole. Most near ones were picked for a bond to an added atom or for the largest change of their potential in our DFT code, so they aren't typical. Each charge has the spin that a search for lower electronic states found in our DFT code, and keeps it with the hole. Of the charges that stayed at the defect, those given are up to three that HSE06 has lowest as the Fermi level crosses the gap of Si₀.₇₅Ge₀.₂₅, with the one at its top, and the neutral one of a bare O vacancy. None under −4 was tried, and those over +4 only for some impurities and added protons. The defect's own images are removed by that model too, with static permittivities, and its cell is lined up with the clean stack at the far atoms. The PAW files are Ge_d_GW, H and Si_GW. VASP's warning from BRMIX comes once, as a charged cell's run starts from neutral atoms' densities, and is harmless there. Where mixing didn't settle, a run went on by direct minimisation, and any error from FEXCP is that first try's.", "known_errors": "Against measurements, this study's HSE06 values (r²SCAN's at metals) were off on average by 0.32 eV (28.4%) in 55 shifts of atoms at interfaces or defects (with the right sign in 50 of the 51 of 0.3 eV or more), 0.33 eV (12.1%) in 16 shifts between layers (with the right sign in 16 of the 16 of 0.3 eV or more) and 0.42 eV (42% of a typical shift of 1 eV) in 38 lines counted from another element's or from a metal's Fermi level. Our marks are 25% with nine right signs in ten for each of the first two groups, and 0.5 eV for the third. By those, the first misses. Without GeO₂'s values, whose miss led us to change Ge's PAW file, the first group was 0.29 eV (26.6%) off, and the first misses. 49 more measured values have no calculated one. A measured peak's assignment to a bonding is itself often inferred, and some were measured on another shell, as Ga's and Ge's 3d. Of the shifts in the first two groups, Si's 36 were 0.20 eV (10.8%) off. As a test of the frozen core, HSE06's shifts between gas molecules were set against all-electron ΔSCF in PySCF: Si 2p was, on average over 5 shifts, 0.26 eV (12%) too large. In r²SCAN, a cell of twice the area moved six shifts in three clean stacks by up to 0.04 eV (4% of a shift of 1 eV), and a 4 × 4 mesh of k-points by up to 0.01. A shift between two layers includes this model's interface dipole. Its error can only be judged from the band offsets, which have the functional's own error too. In our DFT code's HSE06 its barrier for holes from Si₀.₇₅Ge₀.₂₅ into Si, as a mean over its interfaces, is 0.04 eV (21%) over the median of 4 laboratories' measurements. Over this study's defects the size checks average 0.02, 0.03 and 0.07 eV at charges 0, ±1 and ±2 (about 9, 3 and 6% of the initial-state changes), though far-reaching forms have none. At ±3 and ±4, where few have one, the correction for the defect's images averages 0.4 eV (25%). No higher charge has one, so those are the least sure. ", "notes": ["No value is given where the hole pulls an empty level under the filled ones, and draws electrons into it, which sudden photoemission need not do. That is so in HSE06, r²SCAN and PBEsol for Si145 in charge +1 and Si140 in charge +1."], "conventions": "A shift is positive where the binding energy is higher, and counts from a layer's mean line in the clean stack: Si 2p from that of the Si₀.₇₅Ge₀.₂₅. A mean line is that of the layer's regular inner atoms, with their mean initial state and the mean screening of up to three of them. A shift's initial-state part is that of the core's Kohn–Sham level in the ground state, and its final-state part is the rest, which comes from how the hole is screened. Each binding energy is calculated as a difference from the same line in a gas, and put on an absolute scale by the measured Si 2p at 107.3 eV in SiH₄ (as given in Ozaki, arXiv:1607.05544, 2016). A shift uses no measured value. The valence edge of Si₀.₇₅Ge₀.₂₅ is its bulk's, at the layer's middle in the clean stack, in each functional's own bands, and a crystal's includes spin–orbit coupling. Its distance from this cell's last filled level is our DFT code's, with r²SCAN's for PBEsol. A measurement from the Fermi level is higher by that level's height over the edge. An IAO charge is an atom's charge in our DFT code's intrinsic atomic orbitals, in HSE06, without the hole. Atoms keep their numbers in the clean stack. A depth counts from the plane that divides two layers, which an interface's own atoms can lie on either side of. Interface 1 is the (001) interface of Si₀.₇₅Ge₀.₂₅ under Si. Interface 2 is the (001) interface of Si under Si₀.₇₅Ge₀.₂₅. Added atoms follow the last. A change is an atom's binding energy with the defect, less its own in the clean stack. Places in Å count from the defect's centre, with z across the layers. A size check is what a cell of twice the area, relaxed again, would add to a line's initial-state part, going by the potential at that atom in our DFT code's HSE06. The values don't include it.", "mean_lines_of_the_clean_stack": [{"line": "Si 2p", "layer": "Si₀.₇₅Ge₀.₂₅", "inner_atoms": 60, "of_which_a_hole_counts_in_the_mean": 1, "shift_eV": "the zero", "Si 2p binding energy from the valence edge of Si₀.₇₅Ge₀.₂₅, eV": {"HSE06": 99.37, "r²SCAN": 99.5, "PBEsol": 99.82}, "standard_deviation_of_their_initial_state_shifts_in_PBEsol_eV": 0.05, "slope_of_the_layer's_initial_state_shifts_along_z_in_PBEsol_eV_per_nm": 0.0, "part of the line that is screening by the other layers, in the continuum model, eV": 0.0}, {"line": "Si 2p", "layer": "Si", "inner_atoms": 80, "of_which_a_hole_counts_in_the_mean": 1, "shift_eV": {"HSE06": 0.0, "r²SCAN": 0.0, "PBEsol": 0.0}, "Si 2p binding energy from the valence edge of Si₀.₇₅Ge₀.₂₅, eV": {"HSE06": 99.37, "r²SCAN": 99.5, "PBEsol": 99.81}, "standard_deviation_of_their_initial_state_shifts_in_PBEsol_eV": 0.0, "slope_of_the_layer's_initial_state_shifts_along_z_in_PBEsol_eV_per_nm": 0.0, "part of the line that is screening by the other layers, in the continuum model, eV": 0.0}], "the_same_atoms_in_the_clean_stack": [{"atom": "Si145", "place": "3.4 Å into the Si from interface 1", "bonds_angstrom": {"Si160": 2.357, "Si135": 2.357, "Si155": 2.358, "Si140": 2.359}, "iao_charge": 0.0, "Si 2p shift, eV": {"HSE06": 0.01, "r²SCAN": 0.01, "PBEsol": 0.01}, "parts_of_PBEsol's_shift_eV": {"initial_state": -0.02, "final_state": 0.03}}, {"atom": "Si150", "place": "3.4 Å into the Si from interface 1", "bonds_angstrom": {"Si140": 2.355, "Si156": 2.356, "Si133": 2.357, "Si152": 2.358}, "iao_charge": 0.0, "Si 2p shift, eV": {"HSE06": 0.0, "r²SCAN": -0.01, "PBEsol": -0.01}, "parts_of_PBEsol's_shift_eV": {"initial_state": -0.04, "final_state": 0.03}}, {"atom": "Si140", "place": "2.0 Å into the Si from interface 1", "bonds_angstrom": {"Si130": 2.354, "Si150": 2.355, "Si145": 2.359, "Si125": 2.362}, "iao_charge": 0.0, "Si 2p shift, eV": {"HSE06": 0.01, "r²SCAN": 0.0, "PBEsol": 0.0}, "parts_of_PBEsol's_shift_eV": {"initial_state": -0.03, "final_state": 0.03}}], "with_the_defect": [{"charge": "+1", "net_spin_moment_mu_B": 0, "Fermi levels at which our DFT code's HSE06 has it lowest of the charges that stayed at the defect, in eV over the valence edge of Si₀.₇₅Ge₀.₂₅ where that layer comes nearest, in a gap of 0.91 eV": [0.0, 0.52], "place": "2.7 Å into the Si from interface 1", "new_bonds_angstrom": {"Si140–H241": 1.59, "Si145–H241": 1.59}, "broken_bonds_angstrom": {"Si140–Si145": 3.17}, "atoms_with_a_hole": [{"atom": "Si145", "which": "bonded to the added H", "place": "3.6 Å into the Si from interface 1", "bonds_angstrom": {"H241": 1.587, "Si160": 2.336, "Si135": 2.336, "Si155": 2.337}, "iao_charge": 0.23, "size_check_eV": 0.0}, {"atom": "Si150", "which": "3.1 Å from the defect's centre", "place": "3.4 Å into the Si from interface 1", "bonds_angstrom": {"Si140": 2.333, "Si133": 2.356, "Si156": 2.356, "Si152": 2.358}, "iao_charge": -0.01, "Si 2p shift, eV": {"HSE06": 0.39, "r²SCAN": 0.36, "PBEsol": 0.31}, "parts_of_PBEsol's_shift_eV": {"initial_state": 0.29, "final_state": 0.02}, "change_eV": {"HSE06": 0.39, "r²SCAN": 0.37, "PBEsol": 0.32}, "parts_of_PBEsol's_change_eV": {"initial_state": 0.33, "final_state": -0.01}, "size_check_eV": 0.0}, {"atom": "Si140", "which": "bonded to the added H", "place": "1.8 Å into the Si from interface 1", "bonds_angstrom": {"H241": 1.588, "Si150": 2.333, "Si130": 2.336, "Si125": 2.342}, "iao_charge": 0.23, "size_check_eV": 0.0}], "near_atoms_angstrom": {"H241": [0.0, 0.0, 0.0], "Si145": [-1.21, -0.37, 0.96], "Si140": [1.25, 0.46, -0.87], "Si130": [1.62, -1.53, -2.04], "Si135": [-2.81, -0.91, -0.66], "Si160": [-0.3, -2.16, 2.15], "Si125": [0.33, 2.24, -2.07], "Si150": [2.83, 0.98, 0.76], "Si155": [-1.55, 1.6, 2.15], "Ge120": [-0.28, -2.1, -3.37], "Si124": [-2.14, -2.73, -1.99], "Si132": [2.15, -3.32, -0.61], "Si149": [0.31, -3.93, 0.72], "Si128": [-3.33, 0.96, -2.01], "Si115": [-1.52, 1.58, -3.37], "Si152": [3.36, -0.89, 2.09], "Si131": [-0.28, 4.0, -0.62]}, "PBEsol's initial-state changes of the near atoms' lines, with no hole, eV": {"Si145 2p": 0.88, "Si140 2p": 0.87, "Si130 2p": 0.31, "Si135 2p": 0.32, "Si160 2p": 0.32, "Si125 2p": 0.32, "Si150 2p": 0.33, "Si155 2p": 0.33, "Ge120 2p": 0.26, "Si124 2p": 0.27, "Si132 2p": 0.26, "Si149 2p": 0.26, "Si128 2p": 0.27, "Si115 2p": 0.26, "Si152 2p": 0.27, "Si131 2p": 0.25}}, {"charge": "−1", "net_spin_moment_mu_B": 0, "Fermi levels at which our DFT code's HSE06 has it lowest of the charges that stayed at the defect, in eV over the valence edge of Si₀.₇₅Ge₀.₂₅ where that layer comes nearest, in a gap of 0.91 eV": [0.52, 0.91], "place": "4.6 Å into the Si from interface 1", "new_bonds_angstrom": {"Si150–H241": 1.71}, "atoms_with_a_hole": [{"atom": "Si145", "which": "2.5 Å from the defect's centre", "place": "3.4 Å into the Si from interface 1", "bonds_angstrom": {"Si140": 2.349, "Si160": 2.353, "Si155": 2.355, "Si135": 2.362}, "iao_charge": 0.02, "Si 2p shift, eV": {"HSE06": -0.35, "r²SCAN": -0.35, "PBEsol": -0.3}, "parts_of_PBEsol's_shift_eV": {"initial_state": -0.32, "final_state": 0.02}, "change_eV": {"HSE06": -0.37, "r²SCAN": -0.36, "PBEsol": -0.31}, "parts_of_PBEsol's_change_eV": {"initial_state": -0.3, "final_state": -0.01}, "size_check_eV": 0.01}, {"atom": "Si150", "which": "bonded to the added H", "place": "3.6 Å into the Si from interface 1", "bonds_angstrom": {"H241": 1.714, "Si140": 2.334, "Si156": 2.335, "Si152": 2.337, "Si133": 2.534}, "iao_charge": 0.07, "Si 2p shift, eV": {"HSE06": -0.44, "r²SCAN": -0.43, "PBEsol": -0.38}, "parts_of_PBEsol's_shift_eV": {"initial_state": -0.42, "final_state": 0.04}, "change_eV": {"HSE06": -0.43, "r²SCAN": -0.42, "PBEsol": -0.37}, "parts_of_PBEsol's_change_eV": {"initial_state": -0.38, "final_state": 0.01}, "size_check_eV": 0.0}, {"atom": "Si140", "which": "2.6 Å from the defect's centre", "place": "2.0 Å into the Si from interface 1", "bonds_angstrom": {"Si150": 2.334, "Si130": 2.342, "Si125": 2.348, "Si145": 2.349}, "iao_charge": -0.01, "Si 2p shift, eV": {"HSE06": -0.51, "r²SCAN": -0.49, "PBEsol": -0.42}, "parts_of_PBEsol's_shift_eV": {"initial_state": -0.41, "final_state": -0.01}, "change_eV": {"HSE06": -0.52, "r²SCAN": -0.5, "PBEsol": -0.42}, "parts_of_PBEsol's_change_eV": {"initial_state": -0.39, "final_state": -0.03}, "size_check_eV": 0.0}], "near_atoms_angstrom": {"H241": [0.0, 0.0, 0.0], "Si150": [1.33, 0.44, -0.99], "Si165": [-0.83, 1.74, 1.51], "Si170": [0.38, -1.9, 1.52], "Si145": [-2.05, -0.68, -1.21], "Si156": [0.99, 2.42, 0.19], "Si152": [2.24, -1.35, 0.19], "Si140": [-0.27, -0.08, -2.62], "Si180": [-0.23, -0.08, 2.88], "Si160": [-1.44, -2.5, 0.16], "Si155": [-2.66, 1.14, 0.16], "Si133": [3.28, 1.08, -2.47], "Si130": [0.41, -1.91, -3.91], "Si166": [2.83, 2.98, 1.53], "Si141": [0.38, 4.21, -1.2], "Si162": [4.05, -0.7, 1.54], "Si142": [2.83, -3.15, -1.19]}, "PBEsol's initial-state changes of the near atoms' lines, with no hole, eV": {"Si150 2p": -0.38, "Si165 2p": -0.29, "Si170 2p": -0.29, "Si145 2p": -0.3, "Si156 2p": -0.38, "Si152 2p": -0.38, "Si140 2p": -0.39, "Si180 2p": -0.24, "Si160 2p": -0.24, "Si155 2p": -0.24, "Si133 2p": -0.48, "Si130 2p": -0.22, "Si166 2p": -0.21, "Si141 2p": -0.21, "Si162 2p": -0.21, "Si142 2p": -0.22}}], "agreement_of_the_functionals_on_the_changes": {"margin": 0.1, "all methods": {"on_each_atom's_sign": {"agree": 4, "disagree": 0}, "on_each_pair's_order": {"agree": 4, "disagree": 0, "too_close_to_tell": 2}}, "r²SCAN against HSE06": {"on_each_atom's_sign": {"agree": 4, "disagree": 0}, "on_each_pair's_order": {"agree": 4, "disagree": 0, "too_close_to_tell": 2}, "mean_difference": 0.005, "mean_absolute_difference_as_percent_of_the_mean_size": 3.5, "mean_absolute_difference_in_changes_between_atoms_as_percent_of_their_mean_size": 4.3}, "PBEsol against HSE06": {"on_each_atom's_sign": {"agree": 4, "disagree": 0}, "on_each_pair's_order": {"agree": 4, "disagree": 0, "too_close_to_tell": 2}, "mean_difference": 0.0375, "mean_absolute_difference_as_percent_of_the_mean_size": 17.0, "mean_absolute_difference_in_changes_between_atoms_as_percent_of_their_mean_size": 18.3}}, "median minutes for one hole on 32 CPUs, with each functional starting from the last one's orbitals": {"PBEsol": 4.3, "r²SCAN": 7.8, "HSE06": 31.9}, "run_times": ["single points of the ground state in VASP, in PBEsol, then r²SCAN, then HSE06, 3 runs (240 to 241 atoms): 2,535 to 4,859 s each on 32 vCPUs (AMD EPYC).", "single points with a core hole in VASP, in PBEsol, then r²SCAN, then HSE06, 11 runs (240 to 241 atoms): 1,963 to 4,165 s each on 32 vCPUs (AMD EPYC, Intel Xeon)."]}